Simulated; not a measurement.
{"formula": "TiTa4Mn5", "space_group": "P4/mmm", "property": "magnetic moments under pressure", "method": {"name": "r²SCAN, from cells of slightly less and more volume with the shape and atoms relaxed, at 0 K", "program": "dft", "known_error": "In our tests of r²SCAN on three strongly magnetic metals, the net moment's fall with pressure was within 12% of the measured one in two of them, but three times too small in YFe₂, and in 29 crystals whose d ln m/d ln V was 1 or more, another meta-GGA found no magnetic order in half, and typically differed by a factor of two in the rest."}, "notes": ["The values leave out spin–orbit coupling."], "caution": "The crystal's structure or ground state is in some doubt; see the notes after the results.", "structure": {"cell": {"a": 3.032, "c": 15.131}, "sites": [["Ti", "1a", 0, 0, 0], ["Ta", "2g", 0, 0, 0.1964], ["Ta", "2g", 0, 0, 0.3989], ["Mn", "1d", 0.5, 0.5, 0.5], ["Mn", "2h", 0.5, 0.5, 0.0993], ["Mn", "2h", 0.5, 0.5, 0.2995]], "relaxed_in": "r²SCAN", "starting_structure": "a calculated one from the Open Quantum Materials Database"}, "values": {"log_moment_slope_with_log_volume": 26.0, "hydrostatic_bulk_modulus_GPa": 232}, "ground_state": {"method": "r²SCAN", "program": "dft", "energy_above_hull_meV_per_atom": 11, "magnetic_order": "ferrimagnetic", "kind_of_order_is_decided_in_this_method": false}, "notes_on_the_results": {"notes": ["With 2% less and more volume (steps of 0.02 in ln V), and the shape and atoms relaxed, in the same magnetic order, the pressure changes by +4.86 and −4.42 GPa, which is a bulk modulus of 232 GPa. Each 1% of volume changes a by 0.33% and c by 0.33%.", "The integral of the spin density's size, which is 0.11 μB per atom, changes by −45.36% when squeezed and by +58.44% when stretched, so d ln m/d ln V is 25.95. The net moment changes by −0.114 and +0.130 μB per formula unit.", "The remaining notes are on the crystal's structure and ground state.", "The magnetic order is undecided, since the lowest states are too close to rank with confidence. DFT often gives a metal weak moments that the real one lacks, so this one's may not be real."]}, "run_times": {"this_property": ["r²SCAN relaxation in a fixed cell, 6 runs (10 atoms, 676 k-points, spin-polarised): from 17 s (1 step) to 43 s (4 steps) on 16 vCPUs (AMD EPYC), summing to 3.0 min."]}}